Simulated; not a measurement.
{"material": "amorphous SiO₂/largely crystalline HfO₂ with an oxide layer of 50% P and 50% V, at 10.9×10¹⁴ cations/cm²", "family": "thinner and thicker dipole layers between amorphous silica and largely crystalline hafnia", "design": {"dopant": "P", "codopant": "V", "share": 50, "cations": 12}, "added_cations_1e14_per_cm2": {"P": 5.44, "V": 5.44}, "method": "Learned potentials made this structure. NEP89 quenched the two films, and PET-MAD relaxed them, and then, with every mass set to 25 u, melted the middle of the stack at 5000 K, held it at 3200 K for 4.5 ps, cooled it to 1400 K in 9 ps and then to 100 K, and relaxed it. r²SCAN at 500 eV (PAW, Γ point, dipole correction) then relaxed it for up to 12 steps, towards 0.12 eV/Å. Atoms tagged 0 stayed where the potentials put them, and those tagged 2 moved as one body. The undoped stacks' and crystalline oxides' values were calculated beforehand in the DFT code, with the same PAW files. A threshold shift is the vacuum step of a blank, which is the same stack with a layer of HfO₂, less this stack's. In trials with P alone, at eight cations a cell, no chain of bonds joined the silica to the hafnia in 3 of 16 cells. The shift of such a cell is that of two separate faces with the oxide between them, and not of a bonded gate stack. The blank's layer has as many cations as this one. What HSE06 adds to the blank is taken from a blank with eight. No cell was tested for whether bonds still join the silica to the hafnia.", "check_against_measurements": "At this dose the method failed its check. With La, Al and Y, mean shifts from the blank were 0.37 V off, where predicting no shift gives 0.29, though the three came out in the measured order. From the stack with no layer, which wasn't the check's zero, they were 0.20 V off. The measured values were interpolated or scaled from other doses, and the other elements and quantities are unchecked at this one. No measured shift was compared for P. No measured shift was compared for V.", "limits": "There is no silicon channel, gate metal or fixed charge, and the layer was put at the interface by hand. The potentials have no explicit long-range electrostatics. PET-MAD's energies favour large dipoles more than r²SCAN's do, so it probably exaggerates differences between layers. The slab's free faces can set its gap. The melt's height is fixed by an assumed volume for each oxide, which the added thickness mostly repeats.", "note": "This is one small glass. Its step scatters from glass to glass by 0.6 to 1.2 V, depending on the layer, so only the mean of many is a prediction. A state's shares are as the DFT code divides it among the atoms, and another division would give other shares.", "zero_of_the_shifts": "The blank only adds HfO₂ to HfO₂, which should shift nothing, yet its vacuum step lies 0.41 ± 0.05 V from that of the stack with no layer, for an unknown cause. So the zero of these shifts is unsure by about that much, and those from the blank were mostly more negative than the measured ones.", "left_out_of_the_mean_because": "the gap was under 0.2 eV", "r2SCAN": {"vacuum_step_hafnia_less_silica_eV": -2.931, "slab_gap_eV": 0.034, "highest_filled_state_shares": {"Si": 0.06, "O": 0.94, "Hf": 0.0, "V": 0.0, "P": 0.0}, "lowest_empty_state_shares": {"Si": 0.0, "O": 0.26, "Hf": 0.0, "V": 0.73, "P": 0.01}, "threshold_shift_V": 1.079, "largest_force_left_eV_per_angstrom": 0.091, "dopants": {"P": {"effective_coordination_number": 3.87, "oxygen_bond_angstrom": 1.536, "share_of_its_oxygens_on_Si": 0.17, "share_of_its_oxygens_on_Hf": 0.43}, "V": {"effective_coordination_number": 3.63, "oxygen_bond_angstrom": 1.703, "share_of_its_oxygens_on_Si": 0.24, "share_of_its_oxygens_on_Hf": 0.14}}, "Si_O_Si_bridges": 43, "oxygens_on_one_Si": 10, "O_O_bonds": 0}, "structure_from_the_learned_potentials": {"cell_angstrom": [10.5, 10.5, 32.0], "elements": "Si O O O O O O Si O Si O O Si O Si Si O O O O O O O Si O Si Si Si O Si O O Si O Si O O O Si Si O O O O O O Si Si O O O O O O Si Si O O O O O Si Si O O O O Si O Si O Si Hf O O Hf O O Hf Hf Hf O O Hf O O Hf O O O O O O Hf Hf O O Hf O O O O O O O O Hf O O Hf O O Hf Hf O O Hf O O O O O O Hf O Hf O O O Hf O O O Hf Hf Hf Hf O O O O O Hf Hf V O O O O O O V O O O P O O O O P O O O P O O O O V V O P O V O P O V O P O O O O O", "tags": "111010101010111010011001010101100011111010010110000111001101001101000001211112221112221121212212111211121112221221221211222121111212212121212222111111111111111111111111111111111111111111", "positions_angstrom": [[7.374, 4.265, 12.04], [1.867, 1.192, 12.13], [0.829, 2.94, 13.618], [4.388, 4.452, 6.151], [0.953, 5.268, 12.894], [7.135, 4.186, 6.084], [8.769, 2.676, 9.238], [8.097, 5.47, 6.459], [6.932, 2.732, 12.268], [2.338, 1.19, 5.895], [6.244, 1.412, 9.921], [5.652, 2.505, 7.528], [5.809, 7.567, 9.678], [7.207, 6.753, 9.746], [10.082, 5.309, 11.939], [0.326, 8.301, 8.52], [8.305, 8.917, 11.845], [5.387, 7.601, 8.129], [7.51, 8.94, 7.062], [6.474, 0.169, 12.293], [2.633, 3.616, 11.977], [2.685, 3.723, 7.863], [7.8, 0.941, 7.653], [10.021, 2.852, 10.15], [9.202, 10.196, 5.507], [6.078, 1.548, 11.539], [0.176, 9.542, 5.838], [10.295, 0.896, 15.602], [9.549, 5.746, 5.758], [3.069, 2.061, 11.45], [9.943, 6.869, 11.612], [5.148, 8.707, 5.867], [6.307, 1.23, 8.3], [0.181, 9.492, 7.452], [0.403, 1.565, 12.764], [6.286, 5.346, 12.508], [9.566, 8.4, 9.525], [3.174, 9.822, 11.03], [7.34, 5.248, 9.146], [5.132, 10.328, 6.123], [8.795, 4.692, 12.718], [1.743, 5.409, 5.923], [5.978, 4.854, 8.365], [0.884, 2.434, 9.405], [0.517, 6.892, 7.73], [3.278, 2.026, 9.84], [5.29, 6.594, 12.294], [0.481, 6.482, 6.156], [0.49, 7.967, 5.37], [2.345, 2.781, 5.438], [3.814, 0.568, 5.578], [6.132, 9.024, 10.299], [1.676, 8.258, 9.471], [10.376, 4.398, 10.66], [2.765, 4.144, 6.293], [6.256, 7.944, 6.798], [7.526, 4.372, 10.452], [5.99, 8.01, 12.722], [8.501, 5.274, 8.035], [4.543, 1.815, 11.992], [6.557, 0.323, 5.46], [7.849, 10.387, 6.391], [6.714, 9.162, 11.816], [0.384, 9.402, 11.506], [1.267, 0.123, 5.266], [9.918, 1.948, 11.568], [5.297, 0.058, 7.749], [2.272, 2.344, 8.608], [1.971, 1.234, 7.479], [5.749, 4.013, 6.974], [7.004, 6.656, 6.179], [9.622, 8.382, 11.148], [10.006, 2.202, 26.299], [4.625, 0.414, 22.846], [4.323, 2.118, 21.084], [0.958, 5.98, 22.514], [9.916, 0.404, 22.882], [3.608, 3.95, 26.726], [2.166, 7.449, 25.204], [4.756, 5.699, 26.292], [3.115, 3.801, 21.31], [9.048, 9.075, 21.478], [4.937, 7.231, 22.112], [10.004, 5.701, 26.308], [6.006, 5.7, 24.707], [6.048, 0.448, 26.673], [0.616, 2.062, 22.667], [1.648, 3.993, 22.93], [8.856, 7.452, 26.734], [10.425, 8.688, 18.771], [8.86, 0.458, 26.734], [1.916, 0.382, 23.042], [8.857, 3.95, 26.729], [4.755, 9.196, 26.298], [0.385, 9.093, 22.668], [0.756, 9.194, 24.722], [7.128, 2.161, 21.036], [8.397, 3.829, 20.691], [7.194, 7.45, 23.027], [0.799, 3.952, 26.672], [9.61, 5.256, 21.638], [6.72, 9.817, 20.602], [9.524, 2.442, 21.592], [3.284, 9.198, 24.91], [9.458, 3.63, 19.099], [9.912, 7.334, 23.216], [3.896, 7.333, 20.33], [8.535, 2.202, 24.91], [0.8, 0.451, 26.672], [7.421, 7.451, 25.2], [2.689, 5.866, 21.307], [3.608, 7.449, 26.725], [10.007, 9.2, 26.309], [5.754, 5.46, 22.704], [8.534, 9.203, 24.923], [3.28, 5.699, 24.909], [8.494, 0.58, 21.395], [0.762, 2.2, 24.717], [4.469, 3.909, 22.987], [3.598, 2.522, 17.459], [0.754, 5.704, 24.72], [3.287, 2.198, 24.916], [6.049, 3.956, 26.672], [5.774, 2.181, 22.551], [3.608, 0.447, 26.728], [5.679, 9.224, 22.537], [1.836, 2.162, 21.12], [7.146, 3.98, 22.957], [1.291, 9.622, 20.822], [7.422, 0.452, 25.206], [1.931, 7.643, 23.126], [8.533, 5.702, 24.919], [6.048, 7.446, 26.668], [8.684, 7.144, 21.702], [7.419, 3.952, 25.2], [3.101, 0.469, 21.354], [4.755, 2.199, 26.305], [2.198, 7.791, 12.645], [6.009, 2.206, 24.722], [5.25, 6.323, 19.046], [0.798, 7.451, 26.682], [6.009, 9.195, 24.715], [2.17, 3.949, 25.2], [2.171, 0.448, 25.201], [2.002, 8.776, 11.125], [9.417, 0.008, 16.756], [9.827, 2.392, 15.863], [4.071, 9.206, 21.137], [2.817, 9.632, 14.118], [4.792, 6.811, 10.734], [5.182, 5.868, 15.511], [2.464, 3.986, 17.674], [2.284, 7.888, 19.329], [2.907, 0.503, 19.173], [5.251, 8.769, 18.852], [0.914, 8.425, 19.805], [2.702, 4.207, 19.328], [4.037, 6.183, 13.229], [8.698, 4.648, 16.74], [2.713, 4.322, 14.429], [1.831, 4.043, 13.24], [7.13, 5.854, 20.797], [9.177, 0.549, 19.376], [0.551, 8.458, 14.49], [1.951, 8.283, 14.12], [5.086, 4.661, 20.793], [8.053, 1.91, 17.629], [3.065, 5.259, 16.81], [1.348, 0.626, 16.034], [3.723, 5.872, 14.947], [4.01, 0.995, 18.079], [7.131, 0.373, 22.99], [6.196, 9.869, 19.132], [10.262, 0.664, 13.968], [9.438, 3.407, 17.327], [4.022, 10.46, 16.693], [8.578, 0.535, 17.98], [2.763, 7.397, 15.125], [2.93, 0.394, 15.335], [0.38, 7.378, 20.892], [6.055, 5.253, 19.731], [7.411, 9.907, 18.099], [5.594, 0.8, 18.901], [6.851, 4.209, 19.038], [0.841, 3.774, 17.319], [3.454, 1.691, 14.629]]}, "structure_after_r2SCAN": {"cell_angstrom": [10.5, 10.5, 32.0], "elements": "Si O O O O O O Si O Si O O Si O Si Si O O O O O O O Si O Si Si Si O Si O O Si O Si O O O Si Si O O O O O O Si Si O O O O O O Si Si O O O O O Si Si O O O O Si O Si O Si Hf O O Hf O O Hf Hf Hf O O Hf O O Hf O O O O O O Hf Hf O O Hf O O O O O O O O Hf O O Hf O O Hf Hf O O Hf O O O O O O Hf O Hf O O O Hf O O O Hf Hf Hf Hf O O O O O Hf Hf V O O O O O O V O O O P O O O O P O O O P O O O O V V O P O V O P O V O P O O O O O", "tags": "111010101010111010011001010101100011111010010110000111001101001101000001211112221112221121212212111211121112221221221211222121111212212121212222111111111111111111111111111111111111111111", "positions_angstrom": [[7.42, 4.289, 12.049], [1.921, 1.272, 12.064], [0.948, 3.015, 13.573], [4.388, 4.452, 6.151], [1.021, 5.334, 12.834], [7.135, 4.186, 6.084], [8.806, 2.723, 9.187], [8.097, 5.47, 6.459], [6.984, 2.753, 12.29], [2.338, 1.19, 5.895], [6.285, 1.426, 9.921], [5.652, 2.505, 7.528], [5.861, 7.585, 9.656], [7.248, 6.765, 9.719], [10.123, 5.36, 11.911], [0.326, 8.301, 8.52], [8.343, 8.969, 11.85], [5.387, 7.601, 8.129], [7.51, 8.94, 7.062], [6.494, 0.196, 12.29], [2.734, 3.696, 11.942], [2.685, 3.723, 7.863], [7.8, 0.941, 7.653], [10.031, 2.912, 10.105], [9.202, 10.196, 5.507], [6.128, 1.585, 11.531], [0.176, 9.542, 5.838], [10.484, 1.124, 15.521], [9.549, 5.746, 5.758], [3.133, 2.134, 11.396], [9.987, 6.933, 11.642], [5.148, 8.707, 5.867], [6.307, 1.23, 8.3], [0.181, 9.492, 7.452], [0.472, 1.671, 12.698], [6.328, 5.371, 12.535], [9.576, 8.405, 9.53], [3.213, 9.887, 10.949], [7.346, 5.242, 9.141], [5.132, 10.328, 6.123], [8.849, 4.734, 12.71], [1.743, 5.409, 5.923], [5.978, 4.854, 8.365], [0.935, 2.452, 9.468], [0.517, 6.892, 7.73], [3.339, 2.053, 9.795], [5.354, 6.618, 12.255], [0.481, 6.482, 6.156], [0.49, 7.967, 5.37], [2.345, 2.781, 5.438], [3.814, 0.568, 5.578], [6.183, 9.042, 10.28], [1.693, 8.302, 9.445], [10.387, 4.47, 10.617], [2.765, 4.144, 6.293], [6.256, 7.944, 6.798], [7.515, 4.397, 10.466], [6.028, 8.038, 12.701], [8.501, 5.274, 8.035], [4.592, 1.866, 11.962], [6.557, 0.323, 5.46], [7.849, 10.387, 6.391], [6.748, 9.197, 11.797], [0.423, 9.464, 11.472], [1.267, 0.123, 5.266], [9.937, 2.051, 11.559], [5.297, 0.058, 7.749], [2.272, 2.344, 8.608], [1.971, 1.234, 7.479], [5.749, 4.013, 6.974], [7.004, 6.656, 6.179], [9.657, 8.43, 11.146], [10.31, 2.624, 26.176], [4.921, 0.829, 22.74], [4.618, 2.522, 20.98], [1.265, 6.386, 22.369], [10.215, 0.815, 22.771], [3.912, 4.372, 26.602], [2.469, 7.871, 25.081], [5.06, 6.12, 26.169], [3.413, 4.204, 21.186], [9.346, 9.486, 21.36], [5.245, 7.633, 21.964], [10.308, 6.123, 26.184], [6.31, 6.122, 24.584], [6.352, 0.87, 26.55], [0.913, 2.477, 22.545], [1.944, 4.405, 22.815], [9.16, 7.874, 26.611], [10.759, 9.113, 18.627], [9.163, 0.88, 26.611], [2.214, 0.804, 22.93], [9.161, 4.371, 26.606], [5.058, 9.618, 26.174], [0.68, 9.504, 22.551], [1.059, 9.616, 24.599], [7.417, 2.569, 20.929], [8.703, 4.235, 20.561], [7.492, 7.866, 22.909], [1.103, 4.374, 26.549], [9.922, 5.671, 21.492], [6.98, 10.216, 20.528], [9.813, 2.848, 21.481], [3.587, 9.62, 24.787], [9.73, 3.955, 18.978], [10.213, 7.742, 23.082], [4.217, 7.76, 20.18], [8.839, 2.624, 24.787], [1.103, 0.873, 26.549], [7.725, 7.873, 25.077], [2.987, 6.26, 21.163], [3.911, 7.871, 26.601], [10.31, 9.622, 26.186], [6.064, 5.87, 22.576], [8.838, 9.625, 24.8], [3.584, 6.121, 24.786], [8.786, 0.991, 21.302], [1.066, 2.622, 24.593], [4.776, 4.326, 22.88], [3.871, 2.822, 17.249], [1.058, 6.126, 24.597], [3.59, 2.62, 24.792], [6.352, 4.378, 26.549], [6.063, 2.596, 22.43], [3.912, 0.869, 26.605], [5.96, 9.634, 22.426], [2.126, 2.569, 21.009], [7.462, 4.408, 22.846], [1.582, 10.033, 20.716], [7.726, 0.874, 25.083], [2.232, 8.053, 22.997], [8.837, 6.124, 24.796], [6.351, 7.868, 26.545], [8.985, 7.562, 21.575], [7.723, 4.374, 25.077], [3.393, 0.882, 21.232], [5.058, 2.621, 26.182], [2.266, 7.899, 12.613], [6.312, 2.628, 24.599], [5.505, 6.652, 18.897], [1.102, 7.873, 26.559], [6.312, 9.617, 24.592], [2.474, 4.371, 25.076], [2.475, 0.87, 25.078], [2.041, 8.846, 11.071], [9.619, 0.287, 16.701], [10.031, 2.638, 15.766], [4.35, 9.616, 21.045], [2.892, 9.798, 14.02], [4.853, 6.822, 10.707], [5.324, 6.086, 15.37], [2.722, 4.226, 17.572], [2.592, 8.308, 19.221], [3.159, 0.885, 19.074], [5.531, 9.087, 18.813], [1.22, 8.845, 19.683], [3.008, 4.501, 19.213], [4.048, 6.231, 13.129], [9.022, 4.95, 16.597], [2.778, 4.455, 14.398], [1.927, 4.138, 13.193], [7.415, 6.283, 20.655], [9.433, 0.905, 19.286], [0.674, 8.59, 14.503], [2.059, 8.429, 14.07], [5.409, 5.031, 20.687], [8.271, 2.225, 17.542], [3.228, 5.53, 16.708], [1.539, 0.868, 15.938], [3.84, 6.028, 14.87], [4.242, 1.296, 17.918], [7.427, 0.79, 22.885], [6.443, 10.227, 19.06], [10.355, 0.788, 13.931], [9.697, 3.682, 17.201], [4.193, 10.664, 16.616], [8.809, 0.862, 17.903], [2.937, 7.586, 15.046], [3.105, 0.554, 15.229], [0.673, 7.795, 20.757], [6.348, 5.634, 19.605], [7.66, 10.223, 18.048], [5.825, 1.126, 18.787], [7.16, 4.602, 18.919], [1.108, 3.918, 17.257], [3.64, 1.826, 14.491]]}, "run_times": ["melt and quench of 2 cells with the learned potential PET-MAD, 64 runs (186 atoms): 2,482 to 6,458 s each on 4 vCPUs (AMD EPYC, Intel Xeon).", "r²SCAN relaxation, 127 runs (186 atoms): 178 to 1,046 s each on 16 vCPUs (AMD EPYC, Intel Xeon).", "HSE06 single point, 4 runs (186 atoms): 775 to 1,343 s each on 16 vCPUs (AMD EPYC, Intel Xeon)."]}